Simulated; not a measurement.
{"subject": "2H-WS₂ with I on 6.25% of the S sites (2.3×10²¹ cm⁻³)", "series": ["Dopants on 6.25% of the S sites of 2H-WS₂ (2.3×10²¹ cm⁻³)", "I on S in 2H-WS₂"], "host": {"name": "2H-WS₂", "space_group": "P6_3/mmc", "conventional_vectors_ang": {"a": [3.17, 0.0, 0.0], "b": [-1.585, 2.746, 0.0], "c": [0.0, 0.0, 12.494]}, "about": "Its lattice was relaxed beforehand in our DFT code, with r²SCAN+rVV10. It's the bulk layered crystal, and not a monolayer. Where the cell has several layers, only one holds a dopant.", "conduction_edge_at": "0.53 of the way from Γ to K", "valence_edge_at": "Γ"}, "cell": {"about": "One neutral dopant in a periodic cell with the undoped lattice, so the dopants form an ordered array, all of them substitutional, with no pairs, clusters or compensating defects. It doesn't show whether so much can be dissolved, or how much of it would be active in a real sample. In particular, one neutral dopant can't form a negative DX centre by taking another's electron.", "formula": "W8S15I", "nearest_dopants_apart_ang": 6.3, "vectors_ang": [[3.17, 5.491, 0.0], [-3.17, 5.491, 0.0], [0.0, 0.0, 12.494]]}, "structure": {"method": "r²SCAN+rVV10 in VASP 6.6.1 (our patched build), on a k-mesh of 4×4×4, shifted off Γ, with our own optimiser. PBEsol first relaxed 6 starts with no symmetry in a cell of 72 atoms: the dopant on its site, with its neighbours moved out or in, with a bond broken in either of two ways, and shaken. r²SCAN+rVV10 then relaxed the lowest few there, each with the symmetry that it nearly had, and the best once more with no symmetry and a bond stretched. The lowest, and up to three others that might be lower at this concentration, were then relaxed in this cell. A form with less symmetry is taken only if it's lower by about 0.03 eV. In r²SCAN+rVV10, a dopant whose valence differs from the replaced atom's began with a moment, and unless one is given lost it, or was lower without it. A hybrid's own relaxation, which wasn't run, might trap a carrier that this leaves free.", "site": "S site, beside 3 W", "point_group": "3m", "keeps_the_site's_symmetry": true, "dopant's_move_ang": 0.4, "bonds_ang": ["W 2.788", "W 2.788", "W 2.788"], "the_replaced_atom's_bonds_ang": ["W 2.409", "W 2.409", "W 2.409"], "atoms_near_the_dopant_ang": ["I 0.000 0.000 0.000", "W 0.000 1.870 2.068", "W 1.620 -0.935 2.068", "W -1.620 -0.935 2.068"]}, "lattice_strain": {"method": "r²SCAN+rVV10 in VASP 6.6.1 (our patched build): the doped cell's stress, less the undoped cell's and corrected for the plane waves' cutoff and the forces left on its atoms, over the host's stiffness. This is the strain that would free the cell, to first order, averaged over the dopant's orientations. It includes the free carriers' own effect. The bands below are at the undoped lattice, and the gap's further change is the undoped host's under this strain, in r²SCAN+rVV10.", "known_error": "Against measured lattices, for 17 dopants in Si, Ge, diamond, GaAs, GaSb and two oxides, the median error in the strain over the dopants' density was 0.25 Å³, or 9%, with every sign right, which passed our check. In those oxides, Nb's in SrTiO₃ was 1% too large, and Sn's in In₂O₃ 37% too small. It has no layered host. ", "mean_linear_strain_percent": 1.222, "by_axis_percent": {"across c": 0.387, "along c": 2.892}, "linear_strain_over_the_dopants'_density_ang3": 5.32, "gap's_further_change_eV": 0.146}, "bands": {"method": "Each method is a self-consistent run in VASP 6.6.1 (our patched build) on the structure above, with a Gaussian smearing of 0.08 eV and no spin–orbit coupling. Our own script unfolds its orbitals by projecting them on the host's Bloch states. A doped cell's band edge is where most of the weight of the host's edge state has gone, so the dopant's own states may lie in the gap beyond it. Where the dopant splits degenerate states, an edge or valley is the mean of those that fold onto one k-point of the cell. Changes are from the same cell with no dopant, and an edge's own shift is against the mean potential at the cores of the host's atoms beyond the dopant's neighbours. A share on an atom is that of the weight within all the atoms' spheres. Carriers count as free where over half of their orbital (or 35%, if that gives a whole number of them) lies on the host's few states nearest the edge, or nearly all on its nearest dozen, and the edge itself holds some. Two filled orbitals that share one such state evenly count as one. The plane waves reach 330 eV, with the PAW files I_GW, S_GW and W_sv. The undoped host's Fermi surface for that many carriers comes from fine k-meshes of its primitive cell, in the same method, at 0 K, and gives the rigid bands' values. The unfolded band's shift and slope at one pair of k-points then give the values with the dopant, and those with the same carriers in a uniform background in its place. Those points lie away from the array's Bragg planes, on HSE06's surface for the nearest of 0.5, 1, 2 or 3 carriers in the cell. An ordered array also slows an orbital just by mixing in the host's states that it folds nearby, as a random alloy wouldn't. So the slope is divided by that which the same mixture of up to 14 of the nearest would have in the rigid bands. The Fermi level and the edges keep the array's repulsion between those states, except among nearly level ones, whose mean is taken. The optical mass is ne²/ε₀ωp², with ωp unscreened, so a measured plasma edge lies lower by about √ε∞. It has no enhancement by phonons. None of these functionals has the carriers' dynamical screening, which narrows a real doped crystal's gap, and only the hybrid has part of their exchange. The array folds host states near the conduction edge onto each other, and the dopant's self-consistent potential mixes them. The scattering potential is the root-mean-square matrix element between those that first become nearly level, about 0.01 eV from the edge and 1.14 Å⁻¹ apart, times the cell's volume. Where a second band is nearly level at the same wavevector, the mean includes the element with it too, which may be zero by symmetry. In the Born approximation the rate of scattering between them goes as its square. It isn't a mobility, and says nothing of scattering between other states. It's left out where the dopant mixes them strongly with further levels.", "known_error": "The masses missed our check against measured plasma energies: for 10 pairs of host and dopant, HSE06's median error was 32%, and the meta-GGAs' 19 to 34%. In HSE06, Mo in In₂O₃ got no mass, and counts as a miss. P in Ge was within 1%, Sn in In₂O₃ about 10% too light, C in GaAs 45% too heavy, and Nb in SrTiO₃ 65% too light. Two labs' masses for Al in ZnO themselves differ by a factor of 1.8. The rise of the absorption edge, or of the Fermi level over the valence edge, missed our check: for 10 donors in oxides and GaN, HSE06's was always above the measured one, by a median of 0.24 eV, or 82%, and the meta-GGAs' by 0.23 to 0.29 eV. It had the right order in 39 of the 41 pairs of one lab's samples that differ by over 0.05 eV. The gap's narrowing by carriers missed our check: for Si in β-Ga₂O₃ and Zn in GaAs, HSE06 gave only about 12% of that inferred from measurements, and the meta-GGAs about 5%. Which of a dopant's carriers are bound, and its own levels, weren't checked against measurements, and one dopant in a cell can't be a mixture of charge states. Mo on 6.25% of In₂O₃'s In sites has no free electrons here in HSE06, though measured Mo-doped films have 2 to 5×10²⁰ cm⁻³. In our tests on F in ZnO and Al in Si, a cutoff of 620 eV with finer grids moved the meta-GGAs' change of gap, Fermi level and mass by at most 1%. For Al in 54 atoms of Si, a finer k-mesh moved HSE06's by 3%, 1% and under 1%. The array's shape matters. For 147 dopants in two shapes of cell, scaled to one concentration, r²SCAN's change of gap differed by a median of 0.012 eV (28% of it), and for one in ten by over 0.04 eV, or more than its own size. Between two shapes of cell, for 120 donors and acceptors in r²SCAN, the dopant's effect on the Fermi level differed by a median of 0.006 eV (2% of its depth), and for one in ten by over 0.04 eV (9%). Its effect on the mass differed by under 4% of the mass for nine in ten. ", "HSE06, a screened hybrid": {"k_mesh": "3×3×3, through Γ", "spin": "It was run without spin.", "outcome": "The dopant mixes so strongly with the host's conduction band that its electrons are neither clearly free nor clearly bound, so they are given no number, Fermi level or mass.", "undoped_gap_eV": 1.576, "conduction_edge": {"note": "It isn't well defined, since the dopant spreads its weight over levels that lie well apart.", "split_between": [{"shift_eV": -0.678, "weight_percent": 26}, {"shift_eV": -0.232, "weight_percent": 53}]}, "valence_edge": {"shift_eV": -0.02, "weight_kept_percent": 94, "on_the_dopant_percent": 0.5}, "next_valleys": [{"band": "conduction", "at": "0.25 of the way from K to H", "from_the_edge_when_undoped_eV": 0.125, "change_eV": null}], "conduction_band_at_the_level_that_one_electron_for_each_dopant_would_reach": {"slope_over_the_undoped_band's": 1.09, "with_only_the_seven_nearest_put_down_to_the_array": 1.06, "with_the_array's_own_slowing": 1.01, "weight_kept_percent": 75, "on_the_dopant_percent": 7.2, "mostly_in_its_shell": "p", "on_the_replaced_atom_when_undoped_percent": 2.6}}, "r²SCAN, a meta-GGA": {"k_mesh": "6×6×6, shifted off Γ", "spin": "It was started with a moment, and lost it.", "outcome": "Each dopant gives 1 free electron to the host's conduction band, or 2.3×10²¹ cm⁻³.", "undoped_gap_eV": 1.149, "gap_change_eV": -0.261, "conduction_edge": {"shift_eV": -0.27, "weight_kept_percent": 82, "on_the_dopant_percent": 6.0, "split_between": [{"shift_eV": -0.507, "weight_percent": 28}, {"shift_eV": -0.148, "weight_percent": 54}]}, "valence_edge": {"shift_eV": -0.009, "weight_kept_percent": 94, "on_the_dopant_percent": 0.4}, "next_valleys": [{"band": "conduction", "at": "0.25 of the way from K to H", "from_the_edge_when_undoped_eV": 0.168, "change_eV": 0.314}], "free_electrons": {"with_the_dopant": {"optical_mass_in_electron_masses": 0.601, "unscreened_plasma_energy_eV": 2.3}, "undoped_in_a_uniform_background": {"gap_change_eV": -0.011, "fermi_level_above_the_conduction_edge_eV": 0.271, "optical_mass_in_electron_masses": 0.638, "unscreened_plasma_energy_eV": 2.23}, "undoped_with_rigid_bands": {"fermi_level_above_the_conduction_edge_eV": 0.272, "optical_mass_in_electron_masses": 0.642, "optical_mass_by_axis": {"across c": 0.598, "along c": 0.751}, "unscreened_plasma_energy_eV": 2.22, "states_at_the_fermi_level_per_eV_cm3": 1.6e+22}, "rigid_bands'_change_with_spin_orbit_coupling": {"fermi_level's_depth_eV": -0.013, "optical_mass_percent": 14}}, "band_at_the_fermi_surface": {"slope_over_the_undoped_band's": 1.07, "with_only_the_seven_nearest_put_down_to_the_array": 1.05, "with_the_array's_own_slowing": 1.0, "weight_kept_percent": 78, "on_the_dopant_percent": 6.5, "mostly_in_its_shell": "p", "on_the_replaced_atom_when_undoped_percent": 2.6}, "scattering_potential_for_electrons_eV_ang3": 51.0, "notes": ["It's given no Fermi level with the dopant, since the sampled k-points put it 0.28 eV into the band, but the cell's own k-mesh 0.21 eV."]}, "TASK, a meta-GGA made for band gaps": {"k_mesh": "6×6×6, shifted off Γ", "spin": "It was started with a moment, and lost it.", "outcome": "Each dopant gives 1 free electron to the host's conduction band, or 2.3×10²¹ cm⁻³.", "undoped_gap_eV": 1.374, "gap_change_eV": -0.28, "conduction_edge": {"shift_eV": -0.281, "weight_kept_percent": 82, "on_the_dopant_percent": 6.1, "split_between": [{"shift_eV": -0.545, "weight_percent": 26}, {"shift_eV": -0.153, "weight_percent": 55}]}, "valence_edge": {"shift_eV": 0.0, "weight_kept_percent": 94, "on_the_dopant_percent": 0.4}, "next_valleys": [{"band": "conduction", "at": "0.25 of the way from K to H", "from_the_edge_when_undoped_eV": 0.022, "change_eV": 0.333}], "free_electrons": {"with_the_dopant": {"optical_mass_in_electron_masses": 0.599, "unscreened_plasma_energy_eV": 2.3}, "undoped_in_a_uniform_background": {"gap_change_eV": -0.017, "fermi_level_above_the_conduction_edge_eV": 0.22, "optical_mass_in_electron_masses": 0.633, "unscreened_plasma_energy_eV": 2.24}, "undoped_with_rigid_bands": {"fermi_level_above_the_conduction_edge_eV": 0.218, "optical_mass_in_electron_masses": 0.643, "optical_mass_by_axis": {"across c": 0.532, "along c": 1.11}, "unscreened_plasma_energy_eV": 2.22, "states_at_the_fermi_level_per_eV_cm3": 1.6e+22}}, "band_at_the_fermi_surface": {"slope_over_the_undoped_band's": 1.07, "with_only_the_seven_nearest_put_down_to_the_array": 1.05, "with_the_array's_own_slowing": 1.0, "weight_kept_percent": 79, "on_the_dopant_percent": 6.3, "mostly_in_its_shell": "p", "on_the_replaced_atom_when_undoped_percent": 2.6}, "scattering_potential_for_electrons_eV_ang3": 55.0, "notes": ["It's given no Fermi level with the dopant, since in such layered cells the sampled k-points often disagree with the cell's own k-mesh. Its mass rests on the same points, and so is uncertain."]}, "LAK, a meta-GGA made for gaps and bonding": {"k_mesh": "6×6×6, shifted off Γ", "spin": "It was started with a moment, and lost it.", "outcome": "Each dopant gives 1 free electron to the host's conduction band, or 2.3×10²¹ cm⁻³.", "undoped_gap_eV": 1.193, "gap_change_eV": -0.242, "conduction_edge": {"shift_eV": -0.261, "weight_kept_percent": 83, "on_the_dopant_percent": 6.0, "split_between": [{"shift_eV": -0.495, "weight_percent": 28}, {"shift_eV": -0.144, "weight_percent": 55}]}, "valence_edge": {"shift_eV": -0.019, "weight_kept_percent": 94, "on_the_dopant_percent": 0.5}, "next_valleys": [{"band": "conduction", "at": "0.25 of the way from K to H", "from_the_edge_when_undoped_eV": 0.162, "change_eV": 0.304}], "free_electrons": {"with_the_dopant": {"optical_mass_in_electron_masses": 0.583, "unscreened_plasma_energy_eV": 2.33}, "undoped_in_a_uniform_background": {"gap_change_eV": -0.001, "fermi_level_above_the_conduction_edge_eV": 0.267, "optical_mass_in_electron_masses": 0.641, "unscreened_plasma_energy_eV": 2.22}, "undoped_with_rigid_bands": {"fermi_level_above_the_conduction_edge_eV": 0.268, "optical_mass_in_electron_masses": 0.643, "optical_mass_by_axis": {"across c": 0.601, "along c": 0.75}, "unscreened_plasma_energy_eV": 2.22, "states_at_the_fermi_level_per_eV_cm3": 1.6e+22}}, "band_at_the_fermi_surface": {"slope_over_the_undoped_band's": 1.1, "with_only_the_seven_nearest_put_down_to_the_array": 1.09, "with_the_array's_own_slowing": 1.03, "weight_kept_percent": 80, "on_the_dopant_percent": 6.2, "mostly_in_its_shell": "p", "on_the_replaced_atom_when_undoped_percent": 2.6}, "scattering_potential_for_electrons_eV_ang3": 50.0, "notes": ["It's given no Fermi level with the dopant, since the sampled k-points put it 0.28 eV into the band, but the cell's own k-mesh 0.21 eV."]}, "agreement": "The methods that give one agree on the number of free carriers. At the undoped lattice the gap narrows in r²SCAN, TASK and LAK. Against the rigid bands', the optical mass changes by no more than 8% in r²SCAN and TASK, and falls in LAK. That difference may be due to the correction for the array, rather than to the functionals."}, "run_times": ["PBEsol relaxation of a doped cell in VASP, 6 runs (72 atoms): 632 to 1,005 s each on 8 vCPUs (AMD EPYC).", "r²SCAN+rVV10 relaxation of a doped cell in VASP, 2 runs (72 atoms): 947 to 4,834 s each on 32 vCPUs (AMD EPYC).", "r²SCAN+rVV10 relaxation of a doped cell in VASP (24 atoms): 555 s on 8 vCPUs (AMD EPYC).", "r²SCAN bands of the doped cell in VASP, 2 runs (24 atoms): 284 to 464 s each on 16 vCPUs (AMD EPYC, Intel Xeon).", "r²SCAN+rVV10 relaxation of a doped cell in VASP (24 atoms): 138 s on 16 vCPUs (AMD EPYC).", "r²SCAN+rVV10 stress of the doped cell in VASP (24 atoms): 690 s on 16 vCPUs (AMD EPYC).", "r²SCAN+rVV10 stress of the undoped cell in VASP (24 atoms): 889 s on 8 vCPUs (AMD EPYC).", "r²SCAN bands of the undoped cell in VASP (24 atoms): 214 s on 16 vCPUs (Intel Xeon).", "r²SCAN bands of the undoped cell with carriers in a uniform background in VASP (24 atoms): 278 s on 16 vCPUs (AMD EPYC).", "TASK bands of the doped cell in VASP (24 atoms): 397 s on 16 vCPUs (AMD EPYC).", "TASK bands of the undoped cell in VASP (24 atoms): 199 s on 16 vCPUs (AMD EPYC).", "TASK bands of the undoped cell with carriers in a uniform background in VASP (24 atoms): 232 s on 16 vCPUs (AMD EPYC).", "LAK bands of the doped cell in VASP (24 atoms): 461 s on 16 vCPUs (Intel Xeon).", "LAK bands of the undoped cell in VASP (24 atoms): 329 s on 16 vCPUs (AMD EPYC).", "LAK bands of the undoped cell with carriers in a uniform background in VASP (24 atoms): 316 s on 16 vCPUs (Intel Xeon).", "HSE06 bands of the doped cell in VASP (24 atoms): 2,505 s on 32 vCPUs (Intel Xeon).", "HSE06 bands of the undoped cell in VASP (24 atoms): 2,078 s on 32 vCPUs (AMD EPYC).", "HSE06 bands of the undoped cell with carriers in a uniform background in VASP (24 atoms): 1,857 s on 32 vCPUs (AMD EPYC)."]}